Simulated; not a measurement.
{"formula": "CaLaGe2", "space_group": "Amm2", "property": "electric field gradients and quadrupole couplings", "method": {"name": "r²SCAN", "program": "dft", "known_error": "In our tests on 74 crystals, 83 quadrupole couplings of various elements lay typically 10% from the measured ones, and within 25% four times in five, though small ones can be far off."}, "notes": ["The gradients are for atoms at rest. Vzz is the tensor's principal value of largest size. A coupling is the size of eQVzz/h, for the isotope's tabulated quadrupole moment Q (Stone, IAEA, INDC(NDS)-0833, 2021). A site's number counts its element's sites in the structure's order."], "caution": "Some of these results are doubtful; see the notes after them.", "structure": {"cell": {"a": 4.059, "b": 4.58, "c": 11.111}, "sites": [["Ca", "2a", 0, 0, 0], ["La", "2b", 0.5, 0, 0.2755], ["Ge", "2a", 0, 0, 0.7112], ["Ge", "2b", 0.5, 0, 0.5581]], "relaxed_in": "r²SCAN", "starting_structure": "a calculated one from the Alexandria database"}, "values": {"sites": {"Ca": {"Vzz_1e21_V_per_m2": 0.52, "asymmetry": 0.07, "isotope": "43Ca", "quadrupole_coupling_size_MHz": 0.509, "highest_NQR_line_MHz": 0.109}, "La": {"Vzz_1e21_V_per_m2": -4.96, "asymmetry": 0.35, "Vzz_axis": "along a", "isotope": "139La", "quadrupole_coupling_size_MHz": 24.7, "highest_NQR_line_MHz": 5.23}, "Ge1": {"Vzz_1e21_V_per_m2": -10.9, "asymmetry": 0.26, "isotope": "73Ge", "quadrupole_coupling_size_MHz": 51.8, "highest_NQR_line_MHz": 8.59}, "Ge2": {"Vzz_1e21_V_per_m2": -11.2, "asymmetry": 0.61, "isotope": "73Ge", "quadrupole_coupling_size_MHz": 52.9, "highest_NQR_line_MHz": 8.55}}}, "ground_state": {"method": "r²SCAN", "program": "dft", "energy_above_hull_meV_per_atom": 44, "magnetic_order": "none"}, "notes_on_the_results": {"notes": ["At Ca, Ge1 and Ge2, a coarser mesh of k-points may change the gradient by up to a quarter, or by 0.04 × 10²¹ V/m² where it is small."]}, "run_times": {"this_property": ["r²SCAN single point with electric field gradients, 2 runs (4 atoms): 24 s (3,960 k-points) and 49 s (10,240 k-points) on 16 vCPUs (AMD EPYC)."]}}